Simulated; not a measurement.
{"formula": "TmP", "space_group": "Fm-3m", "property": "plasma frequency and Fermi velocity", "method": {"name": "r²SCAN", "program": "Our DFT code and BoltzTraP2 26.3.1", "known_error": "In our tests on 28 metals, its plasma frequencies missed the measured ones by 13% in the median and were mostly too high, most of all in the magnets Fe and FeSn, at 1.7 and 2.6 times the measured."}, "notes": ["BoltzTraP2 interpolated the bands from 165 irreducible k-points. The sums over the Fermi surface are at 300 K, without spin–orbit coupling. The plasma frequency is Drude's, unscreened. All electrons are taken to have one mean free path λ, which isn't calculated. Correlations that make electrons heavier are left out.", "The remaining notes are on the crystal's structure and ground state.", "Tm is calculated as trivalent, with its 4f electrons held in the core, so their moment and levels are left out. Its PAW file is pslibrary's, regenerated with an added f projector that was set by agreement with VASP."], "structure": {"cell": {"a": 5.576}, "sites": [["Tm", "4a", 0, 0, 0], ["P", "4b", 0.5, 0.5, 0.5]], "relaxed_in": "r²SCAN", "starting_structure": "a calculated one from the Materials Project"}, "values": {"plasma_frequency_eV": 2.05, "rms_fermi_velocity_1e5_m_per_s": 6.66, "resistivity_times_mean_free_path_1e-16_ohm_m2": 79.8}, "ground_state": {"method": "r²SCAN", "program": "our DFT code", "energy_above_hull_meV_per_atom": 0, "magnetic_order_without_4f_moments": "none"}, "run_times": {"this_property": ["Our DFT code, r²SCAN single point with band energies, 3 runs (2 atoms, 1,024 k-points): from 3 s (bands at 72 k-points) to 6 s (bands at 165 k-points) on 4 vCPUs (AMD EPYC), summing to 14 s.", "BoltzTraP2, band interpolation and Boltzmann transport, 2 runs (2 atoms, 4 bands): 9 s (72 irreducible k-points) and 11 s (165 irreducible k-points) on 4 vCPUs (Intel Xeon).", "Together these used 2.3 vCPU-minutes."]}}